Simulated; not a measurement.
{"formula": "Y4Pt3", "space_group": "R-3", "property": "electric field gradients and quadrupole couplings", "method": {"name": "r²SCAN", "program": "dft", "known_error": "These runs use's own PAW data, which differ from the ground state's."}, "notes": ["The gradients are for atoms at rest. Vzz is the tensor's principal value of largest size. A site's number counts its element's sites in the structure's order.", "Spin–orbit coupling is left out, which can move the gradients at and beside Pt. In our tests it moved some heavy elements' by next to nothing, and Bi's in Bi₂Se₃ by over half.", "We haven't compared a gradient at Pt with measurement, so the known error doesn't cover it."], "caution": "Some of these results are doubtful; see the notes after them.", "structure": {"cell": {"a": 12.105, "c": 7.733}, "sites": [["Y", "3a", 0, 0, 0], ["Y", "3b", 0, 0, 0.5], ["Y", "18f", 0.0301, 0.4511, 0.2995], ["Pt", "18f", 0.0418, 0.2128, 0.26]], "relaxed_in": "r²SCAN", "starting_structure": "a calculated one from the Alexandria database"}, "values": {"sites": {"Y1": {"Vzz_1e21_V_per_m2": -2.1, "asymmetry": 0.0}, "Y2": {"Vzz_1e21_V_per_m2": -2.24, "asymmetry": 0.0}, "Y3": {"Vzz_1e21_V_per_m2": -3.89, "asymmetry": 0.84}, "Pt": {"Vzz_1e21_V_per_m2": 21.2, "asymmetry": 0.97, "Vzz_axis": "towards a neighbouring Y"}}}, "ground_state": {"method": "r²SCAN", "program": "dft", "energy_above_hull_meV_per_atom": 33, "magnetic_order": "none"}, "notes_on_the_results": {"notes": ["By Löwdin's projections in the DFT code, Pt's d orbitals hold 9.04 electrons, and dxy + dx²−y² − (dxz + dyz)/2 − dz² is +0.03, with z along the axis of Vzz. These counts move charge from anions to cations, so they compare only between sites with like neighbours, and to about 0.03 electron. A positive imbalance makes Vzz more positive, but uneven p orbitals, which aren't counted, often outweigh it.", "The gradient at Pt is what is left of large parts that cancel.", "At Y1, Y2 and Y3, a coarser mesh of k-points may change the gradient by up to a quarter, or by 0.04 × 10²¹ V/m² where it is small.", "Where the asymmetry is near 1, Vzz's sign and axis say little.", "The remaining notes are on the crystal's structure and ground state.", "Spin–orbit coupling takes the ground state's density of states at the Fermi level from 0.61 to 0.49 per eV per atom."]}, "run_times": {"this_property": ["r²SCAN single point with electric field gradients (14 atoms, 9×9×9 k-mesh): 78 s on 16 vCPUs (Intel Xeon).", "r²SCAN single point with electric field gradients on a coarser k-mesh as a check (14 atoms, 256 k-points): 38 s on 4 vCPUs (Intel Xeon).", "r²SCAN single point (14 atoms, 256 k-points): 15 s on 16 vCPUs (AMD EPYC).", "Together these used 27 vCPU-minutes."]}}